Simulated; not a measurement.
{"formula": "Ta2Nb5Au", "space_group": "I4/mmm", "property": "relaxed structure and formation energy", "method": {"name": "r²SCAN", "program": "our DFT code", "known_error": "On alloys and other crystals with few anions or none in our tests, it missed measured formation enthalpies by 0.05 eV per atom and volumes by 1.5% on average. Its competing phases and elements may have used any of our builds. Put on one zero, their energies agreed within 0.13 meV per atom in nine of ten, but about one magnetic run in fifty ended in another state."}, "notes": ["A learned potential took the relaxation's first steps, and DFT finished it. No distortion of lower symmetry was looked for, except any that an order of spins or orbitals brings, so the crystal may be unstable against one.", "The values with spin–orbit coupling rest on a further run, with no atom moved. All the others leave it out. In our tests on six compounds, our DFT code and VASP differed by 0.01 eV per atom on average in the coupling's effect on the formation energy.", "The hull is built from a list of measured and predicted phases of these elements, in the same method. Most of those were relaxed by a learned potential and then loosely by DFT, which in a few left the potential's cell as it was.", "In our tests the cohesive energies of 22 transition metals missed by 0.4 eV per atom on average, and a compound carries its elements' errors in proportion.", "The states at the Fermi level are averaged over about 0.1 eV.", "A label such as Nb1 counts that element's sites, in the structure's order.", "The formation energy is relative to bcc Ta, bcc Nb and fcc Au.", "Our list of phases has no other structure of this formula, so none was compared."], "values": {"formation_energy_eV_per_atom": -0.038, "energy_above_hull_meV_per_atom": 48, "cohesive_energy_eV_per_atom": 6.47, "band_gap_eV": 0.0, "states_at_fermi_level_per_eV_per_atom": 0.82, "unenhanced_sommerfeld_coefficient_mJ_per_K2_per_mol_of_atoms": 1.92, "density_g_per_cm3": 11.96, "volume_Å3_per_atom": 17.76, "magnetic_order": "none", "formation_energy_with_spin_orbit_eV_per_atom": -0.053, "band_gap_with_spin_orbit_eV": 0.0, "states_at_fermi_level_with_spin_orbit_per_eV_per_atom": 0.86, "dimensions_of_bonding": 3, "is_polar": false, "nearest_neighbours_Å": {"Nb–Au": 2.85, "Nb–Nb": 2.85, "Ta–Nb": 2.85}, "neighbours": {"Ta": "10 Nb (8 at 2.85 and 2 at 3.29 Å), 2 Ta at 3.28 Å and 2 Au at 3.29 Å", "Nb1": "8 Nb at 2.85 Å, 2 Au at 3.28 Å and 4 Ta at 3.29 Å", "Nb2": "8 Nb (2 at 2.85, 2 at 3.28 and 4 at 3.29 Å), 4 Ta at 2.85 Å and 2 Au at 2.85 Å", "Au": "10 Nb (8 at 2.85 and 2 at 3.28 Å) and 4 Ta at 3.29 Å"}, "lowest_mixture_of_other_formulas": [{"formula": "TaNb12Au3", "space_group": "Pmmm", "share_of_atoms": 0.6, "formation_energy_eV_per_atom": -0.121, "structure_is_by_analogy": true}, {"formula": "TaNb14Au", "space_group": "P4/mmm", "share_of_atoms": 0.2, "formation_energy_eV_per_atom": -0.057, "structure_is_from": "Alexandria"}, {"formula": "Ta", "space_group": "P-42_1m", "share_of_atoms": 0.2, "formation_energy_eV_per_atom": -0.01, "lies_below_the_elements_reference": true, "structure_is_from": "the Materials Project"}], "energy_above_that_mixture_meV_per_atom": 48}, "structure": {"cell": {"a": 6.581, "c": 6.561}, "sites": [["Ta", "4c", 0, 0.5, 0], ["Nb", "2a", 0, 0, 0], ["Nb", "8f", 0.25, 0.25, 0.25], ["Au", "2b", 0, 0, 0.5]], "relaxed_in": "r²SCAN", "before_relaxation": {"source": "a calculated one from the Alexandria database", "space_group": "I4/mmm", "cell": {"a": 6.622, "c": 6.592}, "sites": [["Ta", "4c", 0, 0.5, 0], ["Nb", "2a", 0, 0, 0], ["Nb", "8f", 0.25, 0.25, 0.25], ["Au", "2b", 0, 0, 0.5]]}}, "notes_on_the_results": {"notes": ["No lower state came from starting with parallel or opposed spins."]}, "run_times": {"relaxation_and_ground_state": ["The learned potential PET-MAD, first guess at the structure, which DFT may not use (8 atoms): 13 s on 4 vCPUs (AMD EPYC).", "Our DFT code, r²SCAN single point, 10 runs: from 7 s (8 atoms, 6×6×6 k-mesh, light settings) to 33 s (16 atoms, 108 k-points, spin-polarised, light settings) on 4 vCPUs (AMD EPYC), summing to 2.6 min.", "Our DFT code, r²SCAN single point (16 atoms, 108 k-points, spin-polarised, light settings): 12 s on 16 vCPUs (AMD EPYC).", "Our DFT code, r²SCAN relaxation (8 atoms, 256 k-points, 5 steps): 12 s on 4 vCPUs (AMD EPYC).", "Our DFT code, r²SCAN single point with band energies (8 atoms, 7×7×7 k-mesh, bands at 149 k-points): 19 s on 4 vCPUs (AMD EPYC).", "Our DFT code, r²SCAN single point with density of states (8 atoms, 5×5×5 k-mesh, 10×10×10 k-mesh for the density of states): 10 s on 4 vCPUs (AMD EPYC).", "Our DFT code, r²SCAN+SOC single point with density of states (8 atoms, 5×5×5 k-mesh, 10×10×10 k-mesh for the density of states): 14 s on 16 vCPUs (AMD EPYC).", "Together these used 21 vCPU-minutes."]}}